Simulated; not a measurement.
{"material": "amorphous SiO₂/largely crystalline HfO₂ with an oxide layer of 50% Ba and 50% Y, at 3.6×10¹⁴ cations/cm²", "family": "thinner and thicker dipole layers between amorphous silica and largely crystalline hafnia", "design": {"dopant": "Y", "codopant": "Ba", "share": 50, "cations": 4}, "added_cations_1e14_per_cm2": {"Ba": 1.81, "Y": 1.81}, "method": "Learned potentials made this structure. NEP89 quenched the two films, and PET-MAD relaxed them, and then, with every mass set to 25 u, melted the middle of the stack at 5000 K, held it at 3200 K for 4.5 ps, cooled it to 1400 K in 9 ps and then to 100 K, and relaxed it. r²SCAN at 500 eV (PAW, Γ point, dipole correction) then relaxed it for up to 12 steps, towards 0.12 eV/Å. Atoms tagged 0 stayed where the potentials put them, and those tagged 2 moved as one body. The undoped stacks' and crystalline oxides' values were calculated beforehand in the DFT code, with the same PAW files. A threshold shift is the vacuum step of a blank, which is the same stack with a layer of HfO₂, less this stack's. The blank's layer has as many cations as this one. What HSE06 adds to the blank is taken from a blank with eight. No cell was tested for whether bonds still join the silica to the hafnia.", "check_against_measurements": "At this dose the method failed its check. With La, Al and Y, mean shifts from the blank were 0.165 V off, where predicting no shift gives 0.166, though the three came out in the measured order. From the stack with no layer, which wasn't the check's zero, they were 0.05 V off. The measured values were interpolated or scaled from other doses, and the other elements and quantities are unchecked at this one. No measured shift was compared for Ba. Measured with Y alone, in other stacks: −0.14 V for 0.1 nm of its oxide, and −0.22 V for 0.7 nm (Zheng et al., IEEE Transactions on Electron Devices, 2022).", "limits": "There is no silicon channel, gate metal or fixed charge, and the layer was put at the interface by hand. The potentials have no explicit long-range electrostatics. PET-MAD's energies favour large dipoles more than r²SCAN's do, so it probably exaggerates differences between layers. The slab's free faces can set its gap. The melt's height is fixed by an assumed volume for each oxide, which the added thickness mostly repeats.", "note": "This is one small glass. Its step scatters from glass to glass by 0.6 to 1.2 V, depending on the layer, so only the mean of many is a prediction. A state's shares are as the DFT code divides it among the atoms, and another division would give other shares.", "zero_of_the_shifts": "The blank only adds HfO₂ to HfO₂, which should shift nothing, yet its vacuum step lies 0.21 ± 0.05 V from that of the stack with no layer, for an unknown cause. So the zero of these shifts is unsure by about that much, and those from the blank were mostly more negative than the measured ones.", "threshold_shift_of_all_cells_V": {"mean": -0.535, "standard_error": 0.074, "cells": 128, "mean_from_the_stack_with_no_layer": -0.322}, "r2SCAN": {"vacuum_step_hafnia_less_silica_eV": -1.244, "slab_gap_eV": 3.694, "highest_filled_state_shares": {"O": 0.93, "Si": 0.04, "Hf": 0.0, "Ba": 0.02, "Y": 0.0}, "lowest_empty_state_shares": {"O": 0.55, "Si": 0.04, "Hf": 0.29, "Ba": 0.1, "Y": 0.01}, "threshold_shift_V": -1.231, "largest_force_left_eV_per_angstrom": 0.07, "dopants": {"Ba": {"effective_coordination_number": 3.81, "oxygen_bond_angstrom": 2.615, "share_of_its_oxygens_on_Si": 0.67, "share_of_its_oxygens_on_Hf": 0.44}, "Y": {"effective_coordination_number": 6.11, "oxygen_bond_angstrom": 2.281, "share_of_its_oxygens_on_Si": 0.15, "share_of_its_oxygens_on_Hf": 0.92}}, "Si_O_Si_bridges": 44, "oxygens_on_one_Si": 8, "O_O_bonds": 0}, "structure_from_the_learned_potentials": {"cell_angstrom": [10.5, 10.5, 28.0], "elements": "O O O O O O Si Si Si O O O Si O Si Si Si Si O O O O O Si O O O Si O O Si O O O Si O O O Si O O Si O O O O O Si Si O Si O O O O O Si O O Si O Si O Si Si Si O O Si O O O O Hf Hf O Hf Hf O O Hf O O O Hf O O O O O O O Hf O Hf O O O O O Hf Hf O O O Hf Hf Hf O Hf O Hf O O O Hf O Hf O O O O O Hf O O O O O Hf O O Hf O Hf O O O Hf O O Hf Hf O O O Ba O Y Ba O O Y", "tags": "110011000000110100011000011101011011011011000001000010111000010101010111122221121222212121222121212221222112111121121212212111122212111111112212111111111", "positions_angstrom": [[9.508, 5.708, 12.668], [3.187, 5.143, 10.575], [2.245, 6.961, 5.947], [9.739, 0.756, 5.16], [9.941, 1.624, 9.819], [7.906, 10.274, 9.353], [4.377, 3.445, 6.728], [8.325, 4.834, 6.508], [2.793, 5.748, 6.875], [3.972, 4.904, 6.096], [1.731, 2.239, 8.798], [9.006, 8.667, 5.488], [5.158, 9.091, 13.855], [3.959, 8.167, 13.114], [6.05, 4.673, 8.736], [9.356, 0.082, 10.174], [5.438, 9.182, 6.564], [8.047, 7.608, 6.285], [8.058, 1.578, 6.931], [0.835, 3.987, 10.679], [3.793, 7.707, 10.491], [2.16, 9.079, 7.697], [0.265, 2.458, 6.737], [9.608, 6.411, 8.519], [4.755, 3.789, 8.288], [6.949, 3.681, 9.715], [1.872, 6.771, 11.971], [2.381, 0.52, 12.315], [3.973, 8.956, 5.889], [7.826, 7.588, 11.79], [6.451, 1.424, 6.808], [6.29, 2.225, 11.846], [1.552, 1.575, 11.413], [10.213, 9.863, 7.367], [8.365, 6.149, 11.519], [8.763, 3.06, 11.934], [1.187, 9.284, 5.29], [5.518, 5.982, 9.499], [5.496, 0.799, 11.88], [9.506, 5.06, 7.621], [9.197, 6.044, 10.06], [1.834, 5.099, 11.501], [5.422, 9.258, 8.207], [1.712, 4.614, 7.347], [3.032, 2.526, 6.614], [6.487, 8.022, 6.158], [5.645, 2.652, 6.096], [3.942, 6.323, 9.673], [9.346, 2.083, 6.071], [3.34, 6.514, 8.187], [2.411, 8.58, 6.161], [6.914, 4.845, 7.355], [6.05, 10.114, 12.901], [8.411, 7.38, 7.894], [0.114, 9.548, 9.729], [9.139, 10.475, 11.728], [0.848, 2.359, 10.165], [0.404, 7.352, 8.29], [8.251, 6.157, 5.571], [1.647, 2.975, 7.369], [6.047, 0.08, 6.005], [2.934, 8.049, 11.811], [5.942, 1.275, 8.341], [7.297, 3.443, 11.301], [10.173, 9.781, 5.746], [6.281, 10.375, 9.11], [8.738, 3.546, 5.587], [5.469, 0.009, 10.491], [0.667, 8.96, 8.311], [7.172, 5.01, 11.782], [2.252, 9.507, 11.701], [3.95, 1.056, 12.352], [3.956, 4.68, 17.208], [2.036, 4.452, 21.308], [9.033, 4.446, 21.314], [0.284, 0.311, 21.016], [0.289, 7.036, 22.409], [7.326, 6.101, 18.662], [7.662, 7.385, 17.065], [7.287, 5.561, 21.029], [9.082, 8.672, 17.739], [7.287, 0.312, 21.023], [5.538, 5.892, 22.84], [0.268, 3.032, 20.825], [3.785, 1.783, 22.409], [9.059, 7.232, 19.145], [2.034, 0.643, 22.826], [4.375, 1.916, 16.979], [5.533, 3.08, 22.793], [5.541, 7.108, 18.585], [2.044, 8.336, 22.772], [3.803, 8.285, 20.82], [0.28, 1.784, 22.408], [0.248, 4.879, 17.114], [3.794, 7.038, 22.408], [2.142, 1.871, 18.863], [9.04, 8.333, 22.786], [3.493, 7.47, 16.885], [2.04, 5.896, 22.832], [2.027, 3.082, 22.775], [5.539, 9.697, 21.304], [0.28, 6.045, 18.762], [9.036, 0.638, 22.834], [3.788, 0.312, 21.014], [5.544, 8.334, 22.784], [7.133, 0.664, 18.732], [3.187, 1.032, 15.37], [5.539, 4.447, 21.317], [7.485, 9.945, 17.173], [3.824, 0.785, 18.697], [2.021, 4.762, 19.185], [5.664, 3.366, 17.751], [5.53, 0.637, 22.832], [9.01, 10.273, 19.225], [2.05, 7.18, 18.993], [7.283, 1.784, 22.416], [5.445, 9.92, 18.937], [9.035, 9.697, 21.307], [2.945, 10.344, 16.968], [9.042, 5.89, 22.838], [3.793, 3.033, 20.827], [2.071, 9.889, 19.228], [3.791, 5.56, 21.024], [1.916, 8.618, 17.595], [10.309, 2.268, 17.661], [5.507, 1.906, 19.172], [9.362, 3.647, 15.023], [9.026, 3.081, 22.792], [7.281, 3.03, 20.831], [2.037, 9.701, 21.3], [0.238, 9.974, 17.34], [0.285, 5.558, 21.023], [3.794, 6.104, 18.67], [2.497, 2.896, 15.384], [0.412, 0.795, 18.828], [9.016, 4.701, 19.052], [5.564, 4.709, 19.239], [7.483, 2.265, 17.553], [10.012, 3.93, 13.194], [7.148, 4.724, 17.126], [0.283, 8.283, 20.823], [7.291, 7.037, 22.415], [9.018, 3.694, 17.018], [7.293, 8.282, 20.826], [4.584, 10.135, 14.953], [1.946, 0.491, 13.868], [8.634, 8.997, 13.484], [1.585, 4.476, 12.991], [1.902, 3.442, 17.398], [3.287, 5.589, 14.818], [0.238, 7.513, 17.188], [6.058, 8.077, 14.695], [5.732, 8.52, 16.862]]}, "structure_after_r2SCAN": {"cell_angstrom": [10.5, 10.5, 28.0], "elements": "O O O O O O Si Si Si O O O Si O Si Si Si Si O O O O O Si O O O Si O O Si O O O Si O O O Si O O Si O O O O O Si Si O Si O O O O O Si O O Si O Si O Si Si Si O O Si O O O O Hf Hf O Hf Hf O O Hf O O O Hf O O O O O O O Hf O Hf O O O O O Hf Hf O O O Hf Hf Hf O Hf O Hf O O O Hf O Hf O O O O O Hf O O O O O Hf O O Hf O Hf O O O Hf O O Hf Hf O O O Ba O Y Ba O O Y", "tags": "110011000000110100011000011101011011011011000001000010111000010101010111122221121222212121222121212221222112111121121212212111122212111111112212111111111", "positions_angstrom": [[9.439, 5.845, 12.612], [3.26, 5.215, 10.57], [2.245, 6.961, 5.947], [9.739, 0.756, 5.16], [9.947, 1.63, 9.82], [7.87, 10.297, 9.422], [4.377, 3.445, 6.728], [8.325, 4.834, 6.508], [2.793, 5.748, 6.875], [3.972, 4.904, 6.096], [1.731, 2.239, 8.798], [9.006, 8.667, 5.488], [5.094, 9.062, 13.672], [3.803, 8.276, 12.935], [6.05, 4.673, 8.736], [9.354, 0.089, 10.197], [5.438, 9.182, 6.564], [8.047, 7.608, 6.285], [8.058, 1.578, 6.931], [0.832, 4.088, 10.589], [3.89, 7.791, 10.377], [2.16, 9.079, 7.697], [0.265, 2.458, 6.737], [9.608, 6.411, 8.519], [4.755, 3.789, 8.288], [6.942, 3.684, 9.707], [1.76, 6.958, 11.594], [2.364, 0.578, 12.204], [3.973, 8.956, 5.889], [7.675, 7.625, 11.646], [6.451, 1.424, 6.808], [6.311, 2.258, 11.878], [1.569, 1.742, 11.418], [10.213, 9.863, 7.367], [8.28, 6.199, 11.46], [8.81, 3.154, 11.811], [1.187, 9.284, 5.29], [5.569, 6.009, 9.472], [5.49, 0.845, 11.862], [9.506, 5.06, 7.621], [9.151, 6.036, 10.036], [1.827, 5.255, 11.359], [5.422, 9.258, 8.207], [1.712, 4.614, 7.347], [3.032, 2.526, 6.614], [6.487, 8.022, 6.158], [5.645, 2.652, 6.096], [4.006, 6.371, 9.636], [9.346, 2.083, 6.071], [3.34, 6.514, 8.187], [2.411, 8.58, 6.161], [6.914, 4.845, 7.355], [6.044, 10.089, 12.783], [8.411, 7.38, 7.894], [0.089, 9.546, 9.719], [9.186, 10.478, 11.757], [0.825, 2.427, 10.137], [0.404, 7.352, 8.29], [8.251, 6.157, 5.571], [1.647, 2.975, 7.369], [6.047, 0.08, 6.005], [2.88, 8.184, 11.56], [5.942, 1.275, 8.341], [7.307, 3.476, 11.283], [10.173, 9.781, 5.746], [6.254, 10.385, 9.123], [8.738, 3.546, 5.587], [5.368, 0.11, 10.454], [0.667, 8.96, 8.311], [7.112, 5.028, 11.788], [2.324, 9.683, 11.368], [3.952, 1.127, 12.439], [3.902, 4.845, 16.825], [1.962, 4.682, 20.931], [8.959, 4.676, 20.937], [0.21, 0.54, 20.639], [0.215, 7.265, 22.032], [7.246, 6.314, 18.313], [7.584, 7.604, 16.738], [7.213, 5.791, 20.652], [9.012, 8.888, 17.407], [7.213, 0.542, 20.646], [5.464, 6.122, 22.463], [0.194, 3.262, 20.448], [3.711, 2.012, 22.032], [8.989, 7.448, 18.799], [1.96, 0.872, 22.449], [4.449, 2.047, 16.555], [5.459, 3.31, 22.416], [5.459, 7.306, 18.279], [1.97, 8.565, 22.395], [3.729, 8.514, 20.444], [0.206, 2.014, 22.031], [0.145, 5.108, 16.764], [3.72, 7.267, 22.032], [2.101, 2.097, 18.413], [8.966, 8.563, 22.409], [3.441, 7.633, 16.561], [1.966, 6.126, 22.455], [1.953, 3.312, 22.398], [5.465, 9.927, 20.928], [0.213, 6.264, 18.398], [8.962, 0.867, 22.457], [3.714, 0.542, 20.637], [5.47, 8.564, 22.407], [7.062, 0.874, 18.372], [3.266, 1.148, 15.023], [5.465, 4.676, 20.94], [7.409, 10.157, 16.818], [3.764, 0.995, 18.33], [1.95, 4.976, 18.789], [5.61, 3.56, 17.394], [5.456, 0.867, 22.455], [8.944, 10.495, 18.853], [1.97, 7.407, 18.638], [7.209, 2.013, 22.039], [5.381, 10.127, 18.587], [8.961, 9.926, 20.93], [2.912, 10.527, 16.631], [8.968, 6.12, 22.461], [3.719, 3.263, 20.451], [2.01, 10.11, 18.855], [3.717, 5.789, 20.647], [1.851, 8.819, 17.224], [10.232, 2.497, 17.351], [5.43, 2.122, 18.822], [9.34, 3.742, 14.768], [8.952, 3.31, 22.415], [7.207, 3.26, 20.454], [1.963, 9.931, 20.924], [0.181, 10.192, 16.985], [0.211, 5.788, 20.646], [3.703, 6.293, 18.294], [2.423, 2.916, 15.018], [0.367, 1.015, 18.462], [8.928, 4.917, 18.704], [5.493, 4.914, 18.868], [7.429, 2.477, 17.228], [10.082, 4.075, 13.028], [7.068, 4.94, 16.76], [0.209, 8.513, 20.446], [7.217, 7.267, 22.038], [8.936, 3.899, 16.731], [7.219, 8.512, 20.449], [4.636, 10.076, 14.836], [1.903, 0.358, 13.718], [8.579, 8.901, 13.424], [1.621, 4.745, 12.878], [1.8, 3.666, 16.945], [3.829, 5.832, 14.43], [0.154, 7.734, 16.833], [5.872, 7.896, 14.437], [5.633, 8.729, 16.601]]}, "run_times": ["melt and quench of 2 cells with the learned potential PET-MAD, 64 runs (153 atoms): 1,870 to 5,090 s each on 4 vCPUs (AMD EPYC, Intel Xeon).", "r²SCAN relaxation, 128 runs (153 atoms): 103 to 1,250 s each on 16 vCPUs (AMD EPYC, Intel Xeon).", "HSE06 single point, 4 runs (153 atoms): 381 to 768 s each on 16 vCPUs (AMD EPYC, Intel Xeon)."]}